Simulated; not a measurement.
{"formula": "LaAsS3", "space_group": "Pna2_1", "property": "refractive index and optical absorption", "method": {"name": "r²SCAN by independent particles, moved to HSE06's gap, without excitons, local fields, phonons or spin–orbit coupling", "program": "dft", "known_error": "In our tests on 54 crystals with direct gaps over 1.2 eV, it missed the refractive index measured below the gap by 3% on average, while Abbe numbers were about a quarter too high, and absorption near the edge was often only half the measured."}, "notes": ["r²SCAN misplaces the f levels of La, so the transitions from or to them are unreliable.", "The onsets share the error of HSE06's gap. In our tests on 150 semiconductors to which it gave 1 to 4 eV, HSE06 missed the measured gap by 0.3 eV on average, and was up to about 1 eV too narrow in ionic ones.", "The remaining notes are on the crystal's structure and ground state.", "The gap in r²SCAN is typically 20 to 30% too narrow, by our tests."], "caution": "Some of these results are doubtful; see the notes after them.", "structure": {"cell": {"a": 7.515, "b": 6.637, "c": 9.602}, "sites": [["La", "4a", 0.1109, 0.0406, 0], ["As", "4a", 0.0415, 0.5381, 0.2138], ["S", "4a", 0.0327, 0.3591, 0.4955], ["S", "4a", 0.1695, 0.8214, 0.3019], ["S", "4a", 0.2017, 0.8502, 0.6826]], "relaxed_in": "r²SCAN", "starting_structure": "a calculated one from the Alexandria database"}, "values": {"refractive_index_at_long_wavelengths": 2.84, "electronic_permittivity": 8.07, "refractive_index_at_589_nm": 3.26, "refractive_index_at_589_nm_by_polarisation": {"along a": 3.3, "along b": 3.21, "along c": 3.26}, "birefringence_at_long_wavelengths": 0.061, "birefringence_at_589_nm": 0.097, "abbe_number": null, "onset_of_direct_absorption_at_1_per_μm_eV": 1.89, "onset_above_band_gap_eV": 0.1, "onset_of_direct_absorption_at_10_per_μm_eV": 2.55, "direct_absorption_at_589_nm_per_μm": 2.9, "efficiency_of_an_ideal_solar_cell_0.5_μm_thick_by_direct_absorption_percent": 23.2}, "ground_state": {"method": "r²SCAN", "program": "dft", "energy_above_hull_meV_per_atom": 39, "magnetic_order": "none"}, "notes_on_the_results": {"notes": ["Every transition is moved up by 0.38 eV, which makes the least direct gap 1.84 eV, as in HSE06. The band gap in HSE06 is 1.79 eV, and without phonons nothing is absorbed between the two.", "The transition across r²SCAN's least direct gap, at Γ, is weak: its Kane energy 2|p|²/m is 0.92 eV, as a mean over polarisations (2.8 along a, 0.00 along b and 0.00 along c). The first transition at that point whose mean Kane energy is 1 eV or more lies 1.00 eV higher.", "Some polarisation reaches 1 per μm at 1.84 eV, and at 2.18 eV all of them do, a spread of 0.34 eV. By axis, it is first reached at 1.84 eV along a, 1.99 eV along b and 2.18 eV along c.", "Up to 9 eV, the mean ε₂, smoothed, has a peak of 11 at 4.9 eV.", "Light of 589 nm lies above the direct gap, so the index there is the real part of a complex one, which we haven't tested and which can change fast with the wavelength. The mean index rises by 0.2320 from 656 to 486 nm, for an Abbe number of 9.7, which doesn't count, since the crystal absorbs at or near those wavelengths.", "Sunlight (AM1.5G) offers 19.9 mA/cm² above the band gap of 1.79 eV, of which a film 500 nm thick on a mirror, with no reflection at its front, absorbs 17.0 by direct transitions. With only the radiative loss of a perfect absorber with that gap, a film's efficiency would be 23.2%.", "The remaining notes are on the crystal's structure and ground state.", "Another structure of this formula, one built by analogy with a form of LaAsO₃, in space group P2_1/m, lies 33 meV per atom below the crystal."]}, "run_times": {"this_property": ["HSE06 single point with band energies (20 atoms, 36 k-points, bands at 6 k-points): 49 s on 32 vCPUs (AMD EPYC).", "r²SCAN single point with independent-particle optics, 2 runs (20 atoms, 36 k-points): 50 s (1 k-point for the optics, 78 empty bands) and 16 min (136 empty bands) on 4 vCPUs (AMD EPYC).", "Together these used 95 vCPU-minutes."]}}